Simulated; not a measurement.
{"formula": "MnGeOS", "space_group": "Pbca", "property": "electric field gradients and quadrupole couplings", "method": {"name": "r²SCAN", "program": "dft", "known_error": "In our tests on 74 crystals, none a known magnet or with a U, 83 quadrupole couplings lay typically 10% from the measured ones, but small ones can be far off, and in four salts with nearly degenerate d orbitals Fe's Mössbauer splittings were mostly 1.6 to 3 times too large."}, "notes": ["The gradients are for atoms at rest. Vzz is the tensor's principal value of largest size. A coupling is the size of eQVzz/h, for the isotope's tabulated quadrupole moment Q (Stone, IAEA, INDC(NDS)-0833, 2021).", "The gradients are those of the magnetic state, whose order, uneven filling of the orbitals or slight distortion can give a site a gradient or an asymmetry that the structure's symmetry forbids. Where it makes a site's atoms differ, the largest is given. An NQR line leaves out the hyperfine field of that order, which would split it.", "The remaining notes are on the crystal's structure and ground state.", "r²SCAN can choose the wrong magnetic order, or give one to a crystal that really has none."], "caution": "Some of these results are doubtful; see the notes after them.", "values": {"sites": {"Mn": {"Vzz_1e21_V_per_m2": 4.03, "asymmetry": 0.9, "Vzz_axis": "at 70° to its shortest bond (to O)", "isotope": "55Mn", "quadrupole_coupling_size_MHz": 32.2, "highest_NQR_line_MHz": 8.65}, "Ge": {"Vzz_1e21_V_per_m2": -13.8, "asymmetry": 0.34, "isotope": "73Ge", "quadrupole_coupling_size_MHz": 65.5, "highest_NQR_line_MHz": 10.8}, "O": {"Vzz_1e21_V_per_m2": -8.74, "asymmetry": 0.79, "isotope": "17O", "quadrupole_coupling_size_MHz": 5.41, "highest_NQR_line_MHz": 1.48}, "S": {"Vzz_1e21_V_per_m2": 7.25, "asymmetry": 0.44, "isotope": "33S", "quadrupole_coupling_size_MHz": 12.2, "highest_NQR_line_MHz": 6.28}}}, "structure": {"cell": {"a": 6.085, "b": 8.047, "c": 11.095}, "sites": [["Mn", "8c", 0.0936, 0.2121, 0.0738], ["Ge", "8c", 0.2038, 0.4916, 0.7492], ["O", "8c", 0.0454, 0.1316, 0.7286], ["S", "8c", 0.2471, 0.5713, 0.4548]], "relaxed_in": "r²SCAN", "starting_structure": "a calculated one from the Open Quantum Materials Database"}, "ground_state": {"method": "r²SCAN", "program": "dft", "energy_above_hull_meV_per_atom": 246, "magnetic_order": "antiferromagnetic"}, "notes_on_the_results": {"notes": ["By Löwdin's projections, Mn's d orbitals hold 5.36 electrons, and dxy + dx²−y² − (dxz + dyz)/2 − dz² is +0.04, with z along the axis of Vzz. These counts move charge from anions to cations, so they compare only between sites with like neighbours, and to about 0.03 electron. A positive imbalance makes Vzz more positive, but uneven p orbitals, which aren't counted, often outweigh it.", "Where the asymmetry is near 1, Vzz's sign and axis say little.", "The remaining notes are on the crystal's structure and ground state.", "Another structure of this formula, one from OQMD in space group Pca2_1, lies 87 meV per atom below the crystal.", "Without a U, the gap in r²SCAN of a compound with moments on an open d shell can be several times too narrow."]}, "run_times": {"this_property": ["r²SCAN single point with electric field gradients (32 atoms, 72 k-points, spin-polarised): 34 s on 16 vCPUs (AMD EPYC).", "r²SCAN single point (32 atoms, 72 k-points, spin-polarised): 4.7 min on 16 vCPUs (Intel Xeon).", "Together these used 84 vCPU-minutes."]}}